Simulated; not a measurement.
{"formula": "V2Au", "space_group": "C2/m", "property": "orbital make-up of the electronic states", "method": {"name": "r²SCAN, with Löwdin's projections of the states", "program": "our DFT code", "known_error": "In our tests on 61 crystals, our DFT code and VASP agreed within 0.05 eV on a centre and 1 point on a share nine times in ten, but another choice of orbitals often changes a share by 10 to 60% of itself, and typically moves a centre by 0.1 eV, or by 0.3 for an early metal's d and 0.7 for a metal's p."}, "notes": ["Our DFT code projects the states on free atoms' orbitals, made orthogonal by Löwdin's method, and our own script averages over energy, so counts and shares are approximate.", "A shell's centre is the mean energy of the middle 80% of its filled states, over all its element's atoms, and its marks are the means around their 10% and 90% points. Its count includes its share of the bonds, so a formally empty shell has one too.", "Energies are from the Fermi level, and states are counted down to −12 eV, or −17 for V 3d. A shell may have gaps between its marks, so its centre is a mean and needn't be a level. Weight in a distant band can pull a mark far out, and the centre too.", "Densities of states are of both spins, and are converged to about 5%, except beside narrow peaks and in dips. Those at the Fermi level are averaged over about 0.1 eV, so beside a steep edge they take in its tail.", "The rest of the states lies in shells that aren't named, such as most elements' outer s, or in no orbital, as between the atoms. Most metals' empty p shells aren't projected on, so their neighbours' counts and shares take in part of that weight.", "These states are calculated without spin–orbit coupling, which would split Au 5d.", "The remaining notes are on the crystal's structure and ground state.", "r²SCAN can give a metal moments that are too large, or that the real one lacks, and can choose the wrong order."], "caution": "The crystal's structure or ground state is in some doubt; see the notes after the results.", "structure": {"cell": {"a": 9.336, "b": 3.226, "c": 6.228, "beta": 108.3}, "sites": [["V", "4i", 0.0116, 0, 0.225], ["V", "4i", 0.3384, 0, 0.9353], ["Au", "4i", 0.3378, 0, 0.3985]], "relaxed_in": "r²SCAN", "starting_structure": "a calculated one from the Alexandria database"}, "values": {"filled_shells": {"V 3d": {"electrons_per_atom": 4.0, "centre_eV": -1.72, "lower_mark_eV": -4.2, "upper_mark_eV": -0.4}, "Au 5d": {"electrons_per_atom": 9.6, "centre_eV": -5.34, "lower_mark_eV": -6.6, "upper_mark_eV": -3.3}}, "states_at_the_fermi_level_per_eV_per_atom": 0.83, "mean_states_per_eV_per_atom_in_ranges_from_the_fermi_level": {"−1.5 to 0 eV": 0.98, "−0.3 to 0 eV": 0.75, "0 to 0.3 eV": 0.93, "0 to 1.5 eV": 1.08}, "shares_at_the_fermi_level_percent": {"V 3d": 78, "Au 5d": 6, "the rest": 16}, "states_at_the_fermi_level_per_eV_per_atom_of_its_element": {"V 3d": 0.98, "Au 5d": 0.15}}, "ground_state": {"method": "r²SCAN", "program": "our DFT code", "energy_above_hull_meV_per_atom": 71, "magnetic_order": "antiferromagnetic"}, "notes_on_the_results": {"notes": ["Within 1.5 eV of the Fermi level the density of states, per eV and atom and averaged over about 0.1 eV, is highest (1.61) at the upper end of that range. Within 1.5 eV of the Fermi level it is lowest (0.75) at −0.20 eV.", "The remaining notes are on the crystal's structure and ground state.", "In its magnetic order, a distortion strains the crystal by up to 0.4%, which is averaged out in the structure that is given."]}, "run_times": {"this_property": ["Our DFT code, r²SCAN single point with density of states (12 atoms, 378 k-points, 2,112-point k-mesh for the density of states, spin-polarised): 94 s on 16 vCPUs (AMD EPYC)."]}}